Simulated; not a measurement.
{"formula": "Ba5Nb4O15", "space_group": "P-3m1", "property": "relaxed structure and ground state", "method": {"name": "LDA", "program": "dft", "in_general": "The crystal is relaxed with density functional theory in a plane-wave PAW code, using LDA, the local density approximation, with spin. DFT starts from a learned potential's guess (PET-MAD or PET-OMat) where that lies near the starting structure, and from the starting structure too where the guess goes far. A few collinear magnetic orders are tried wherever a moment survives, and the relaxation keeps the starting symmetry unless such an order lowers it. All this is at 0 K, for perfectly ordered crystals, without zero-point energy, spin–orbit coupling, a Hubbard U or long-range dispersion forces.", "caveats": ["Its PAW files were made for PBE, and in tests two programs' LDA formation energies typically differed by 0.01 eV per atom, and by 0.02 in oxides."]}, "structure": {"cell": {"a": 5.716, "c": 11.593}, "sites": [["Ba", "1a", 0, 0, 0], ["Ba", "2d", "1/3", "2/3", 0.2108], ["Ba", "2d", "1/3", "2/3", 0.5702], ["Nb", "2c", 0, 0, 0.3177], ["Nb", "2d", "1/3", "2/3", 0.8947], ["O", "3e", 0.5, 0, 0], ["O", "6i", 0.1658, 0.8342, 0.3889], ["O", "6i", 0.1678, 0.8322, 0.807]], "relaxed_in": "LDA", "starting_structure": "a measured one from the Crystallography Open Database", "before_relaxation": {"space_group": "P-3m1", "cell": {"a": 5.795, "c": 11.788}, "sites": [["Ba", "1a", 0, 0, 0], ["Ba", "2d", "1/3", "2/3", 0.2086], ["Ba", "2d", "1/3", "2/3", 0.5728], ["Nb", "2c", 0, 0, 0.3187], ["Nb", "2d", "1/3", "2/3", 0.8959], ["O", "3e", 0.5, 0, 0], ["O", "6i", 0.163, 0.837, 0.3858], ["O", "6i", 0.1707, 0.8293, 0.8065]]}}, "values": {"volume_Å3_per_atom": 13.67, "density_g_per_cm3": 6.57, "formation_energy_eV_per_atom": -3.296, "band_gap_eV": 2.74, "least_direct_gap_eV": 2.78, "magnetic_order": "none"}, "measured": ["Measured at 298 K: a = 5.795 Å and c = 11.788 Å (Hojamberdiev et al., Dalton Transactions, 2016; COD 7039788). The relaxed volume is 4.3% smaller. In the measured cell, the relaxed fractional coordinates put every atom within 0.05 Å of its measured place."], "notes_on_the_results": {"notes": ["Relaxed Ba₅Nb₄O₁₅: space group P-3m1, 24 atoms in the primitive cell, 13.67 Å³ per atom, 6.57 g/cm³", "Neighbours: Ba1 and Ba2 have 12 O at 2.65 to 2.95 Å [BaO₁₂ cuboctahedron]. Ba3 has 12 O (3 at 2.68, 6 at 2.90 and 3 at 3.20 Å) [BaO₁₂ anticuboctahedron]. Nb1 has 6 O (3 at 1.84 and 3 at 2.20 Å) [NbO₆ octahedron, uneven bonds, angles 82 to 101°]. Nb2 has 6 O (3 at 1.93 and 3 at 2.05 Å) [NbO₆ octahedron, angles 88 to 95°]. O1 has 2 Nb at 2.05 Å (180° apart) and 4 Ba (2 at 2.86 and 2 at 2.95 Å). O2 has 1 Nb at 1.84 Å and 4 Ba (1 at 2.65, 1 at 2.68 and 2 at 2.90 Å). O3 has 2 Nb at 1.93 and 2.20 Å (171° apart) and 4 Ba (1 at 2.79, 2 at 2.87 and 1 at 3.20 Å). The shortest Ba–Nb distance is 3.52 Å and Ba–Ba 3.68 Å.", "Formation energy: −3.296 eV per atom, from bcc Ba (space group Im-3m), bcc Nb (space group Im-3m) and O₂ molecules.", "Magnetism: no moments survive from a start with parallel spins.", "Band gap (LDA): 2.74 eV, indirect, from A to Γ. At their nearest, the two edges' k-points lie 0.27 Å⁻¹ apart. The least direct gap is 2.78 eV, at A."]}, "run_times": {"this_calculation": ["LDA single point, 2 runs (24 atoms): 12 s (36 k-points, spin-polarised) and 15 s (196 k-points) on 4 vCPUs (AMD EPYC).", "LDA relaxation (24 atoms, 36 k-points, 8 steps): 45 s on 4 vCPUs (AMD EPYC).", "LDA single point with band energies (24 atoms, 36 k-points, bands at 46 k-points): 5 s on 16 vCPUs (AMD EPYC).", "LDA single point with band energies (24 atoms, 36 k-points, bands at 9 k-points): 9 s on 4 vCPUs (AMD EPYC).", "Together these used 6.7 vCPU-minutes."]}}